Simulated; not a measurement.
{"formula": "LaMg5Rh2", "space_group": "Immm", "property": "relaxed structure and formation energy", "method": {"name": "r²SCAN", "program": "dft", "known_error": "On alloys and other crystals with few anions or none in our tests, it missed measured formation enthalpies by 0.05 eV per atom and volumes by 1.5% on average. Its competing phases and elements may have used any of our builds. Put on one zero, their energies agreed within 0.13 meV per atom in nine of ten, but about one magnetic run in fifty ended in another state."}, "notes": ["A learned potential took the relaxation's first steps, and DFT finished it. No distortion of lower symmetry was looked for, except any that an order of spins or orbitals brings, so the crystal may be unstable against one.", "The hull is built from a list of measured and predicted phases of these elements, in the same method. Most of those were relaxed by a learned potential and then loosely by DFT, which in a few left the potential's cell as it was.", "In our tests the cohesive energies of 22 transition metals missed by 0.4 eV per atom on average, and a compound carries its elements' errors in proportion.", "The states at the Fermi level are averaged over about 0.1 eV.", "A label such as Mg1 counts that element's sites, in the structure's order.", "The formation energy is relative to double hcp La, hcp Mg and fcc Rh.", "Our list of phases has no other structure of this formula, so none was compared."], "values": {"formation_energy_eV_per_atom": -0.4, "energy_above_hull_meV_per_atom": 16, "cohesive_energy_eV_per_atom": 3.32, "band_gap_eV": 0.0, "states_at_fermi_level_per_eV_per_atom": 0.46, "unenhanced_sommerfeld_coefficient_mJ_per_K2_per_mol_of_atoms": 1.08, "density_g_per_cm3": 4.57, "volume_Å3_per_atom": 21.16, "magnetic_order": "none", "dimensions_of_bonding": 3, "is_polar": false, "nearest_neighbours_Å": {"Mg–Rh": 2.65, "La–Rh": 3.05}, "neighbours": {"La": "4 Rh at 3.05 Å and 12 Mg (4 at 3.57 and 8 at 3.75 Å)", "Mg1": "2 Rh at 2.65 Å (180° apart) and 8 Mg at 3.05 Å", "Mg2": "3 Rh (1 at 2.71 and 2 at 2.77 Å), 6 Mg at 2.88 to 3.26 Å and 3 La (1 at 3.57 and 2 at 3.75 Å)", "Rh": "7 Mg (1 at 2.65, 2 at 2.71 and 4 at 2.77 Å) and 2 La at 3.05 Å"}, "lowest_mixture_of_other_formulas": [{"formula": "Mg44Rh7", "space_group": "F-43m", "share_of_atoms": 0.425, "formation_energy_eV_per_atom": -0.228, "structure_is_from": "the Materials Project"}, {"formula": "LaMgRh", "space_group": "Pnma", "share_of_atoms": 0.375, "formation_energy_eV_per_atom": -0.62, "structure_is_from": "the Materials Project"}, {"formula": "Mg2Rh", "space_group": "I4/mmm", "share_of_atoms": 0.2, "formation_energy_eV_per_atom": -0.429, "structure_is_from": "the Materials Project"}], "energy_above_that_mixture_meV_per_atom": 16}, "structure": {"cell": {"a": 4.19, "b": 8.296, "c": 9.738}, "sites": [["La", "2a", 0, 0, 0], ["Mg", "2d", 0.5, 0, 0.5], ["Mg", "8l", 0, 0.1808, 0.3324], ["Rh", "4j", 0.5, 0, 0.2276]], "relaxed_in": "r²SCAN", "before_relaxation": {"source": "a calculated one from the Alexandria database", "space_group": "Immm", "cell": {"a": 4.163, "b": 8.399, "c": 9.799}, "sites": [["La", "2a", 0, 0, 0], ["Mg", "2d", 0.5, 0, 0.5], ["Mg", "8l", 0, 0.1819, 0.3337], ["Rh", "4j", 0.5, 0, 0.2269]]}}, "notes_on_the_results": {"notes": ["The relaxed crystal is itself among the listed phases, one from Alexandria.", "No lower state came from starting with parallel or opposed spins."]}, "run_times": {"relaxation_and_ground_state": ["The learned potential PET-MAD, first guess at the structure, which DFT may not use (8 atoms): 11 s on 4 vCPUs (Intel Xeon).", "r²SCAN single point, 7 runs (8 atoms): from 9 s (288 k-points, light settings) to 28 s (288 k-points, spin-polarised, light settings) on 4 vCPUs (AMD EPYC), summing to 2.0 min.", "r²SCAN single point, 4 runs (16 atoms, 144 k-points, spin-polarised, light settings): 10 to 14 s each on 16 vCPUs (AMD EPYC), summing to 50 s.", "r²SCAN relaxation (8 atoms, 288 k-points, 5 steps): 11 s on 16 vCPUs (AMD EPYC).", "r²SCAN single point with band energies (8 atoms, 288 k-points, bands at 210 k-points): 9 s on 16 vCPUs (AMD EPYC).", "Together these used 27 vCPU-minutes."]}}